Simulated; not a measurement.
{"formula": "V1.5Rh0.5O3", "space_group": "C2/c", "property": "random alloy", "of": {"alloy": "(V1-xRhx)2O3", "x": 0.25}, "method": {"name": "r²SCAN+U (U = 1 eV on V) on a special quasirandom cell of 60 atoms, at 0 K and without the entropy of mixing; the gap is HSE06's without spin–orbit coupling, from that cell's highest filled level to its lowest empty one", "program": "The DFT code, and icet 4.0 for the arrangement", "known_error": "In our tests on seven magnetic oxides of Ti or V, HSE06's gap was 0.9 to 2.2 eV wider than the measured one."}, "notes": ["The gap is that of one small arrangement, whose outermost levels may lie on a few atoms, so it can differ in a larger cell.", "r²SCAN+U can choose the wrong magnetic order for an end member, or give one to a crystal that really has none.", "The distances are means over each shared site's 6 nearest atoms.", "The formation energy is relative to V's fitted energy, fcc Rh and O₂'s fitted energy."], "values": {"band_gap_eV": 2.29, "mixing_energy_meV_per_atom": -2.2, "interaction_parameter_eV_per_shared_site": -0.03, "formation_energy_eV_per_atom": -2.134, "net_spin_moment_μB_per_atom": 0.0, "mean_sizes_of_spin_moments_in_atomic_spheres_μB": {"V": 1.46}, "density_g_per_cm3": 5.71, "volume_Å3_per_atom": 10.23, "volume_above_vegards_law_percent": -0.2, "mean_nearest_neighbour_distances_Å": {"V–O": 2.03, "Rh–O": 2.05}}, "structure": {"cell": {"a": 8.712, "b": 5.088, "c": 5.477, "beta": 122.55}, "sites": [[{"V": 0.75, "Rh": 0.25}, "8f", 0.0967, 0.2486, 0.0427], ["O", "4e", 0, 0.0647, 0.25], ["O", "8f", 0.1538, 0.4029, 0.7505]], "relaxed_in": "r²SCAN+U", "starting_structure": "one between the relaxed V2O3 and Rh2O3, both begun in the structure of V2O3, which is a measured one from the Crystallography Open Database"}, "ground_state": {"method": "r²SCAN+U", "program": "dft", "energy_above_hull_meV_per_atom": 85}, "notes_on_the_results": {"notes": ["Among measured and predicted phases the hull is of VO2 (P2_1/c) and Rh, and lies 87 meV per atom below the end members in this structure, from which the mixing energy is taken.", "The cell's spins were started in the antiferromagnetic order that was found for V2O3, with its ions' orbitals filled as in the end members. No other start was tried, so a lower state may exist, and a real alloy's spins may be disordered. The mixing energy is taken from each end member's own lowest state, which for Rh2O3 has no moments.", "The structure is the supercell's average, in V2O3's symmetry, and the atoms lie up to 0.09 Å from its sites. A learned potential took the relaxation's first steps, and DFT finished it."]}, "run_times": {"this_property": ["r²SCAN+U single point, 13 runs: from 5 s (10 atoms, 320 k-points, light settings) to 16 s (10 atoms, 108 k-points, spin-polarised) on 4 vCPUs, summing to 2.4 min.", "r²SCAN+U single point, 12 runs (spin-polarised): from 6 s (20 atoms, 200 k-points, light settings) to 26 s (20 atoms, 160 k-points, light settings) on 16 vCPUs, summing to 2.5 min.", "r²SCAN+U search for the lowest filling of the orbitals, 3 runs (spin-polarised, light settings): from 11 s (20 atoms, 18 k-points) to 63 s (10 atoms, 3×3×3 k-mesh) on 4 vCPUs, summing to 97 s.", "r²SCAN+U relaxation (10 atoms, 432 k-points, spin-polarised, 5 steps): 16 s on 4 vCPUs (Intel Xeon 6975P-C).", "r²SCAN+U relaxation, 4 runs (spin-polarised): from 18 s (20 atoms, 90 k-points, 10 steps) to 31 s (20 atoms, 90 k-points, 12 steps) on 16 vCPUs (AMD EPYC), summing to 98 s.", "r²SCAN+U single point with band energies, 5 runs (20 atoms, 200 k-points, spin-polarised): from 7 s (bands at 8 k-points) to 27 s (bands at 198 k-points) on 16 vCPUs (AMD EPYC), summing to 78 s.", "The learned potential PET-MAD, first guess at the structure, which DFT may not use (20 atoms): 9 s on 4 vCPUs (AMD EPYC).", "r²SCAN single point, 3 runs: from 18 s (10 atoms, 384 k-points) to 34 s (20 atoms, 60 k-points, spin-polarised) on 4 vCPUs (Intel Xeon), summing to 83 s.", "r²SCAN single point, 3 runs (20 atoms): from 10 s (192 k-points) to 13 s (200 k-points) on 16 vCPUs (Intel Xeon), summing to 35 s.", "r²SCAN relaxation, 2 runs (20 atoms): 6 s (48 k-points, 2 steps) and 11 s (90 k-points, 6 steps) on 16 vCPUs (Intel Xeon).", "r²SCAN relaxation (20 atoms, 36 k-points, 7 steps): 26 s on 4 vCPUs (Intel Xeon).", "r²SCAN single point with band energies (10 atoms, 384 k-points, bands at 340 k-points): 12 s on 16 vCPUs (Intel Xeon).", "r²SCAN single point with band energies, 2 runs (10 atoms, 384 k-points): 18 s (bands at 34 k-points) and 24 s (bands at 62 k-points) on 4 vCPUs (Intel Xeon).", "The learned potential PET-OMat, relaxations of the shaken end members, with the choice of their supercell (60 atoms): 24 s on 4 vCPUs (AMD EPYC).", "icet and the learned potential PET-OMat, search for a special quasirandom structure, and its relaxation to start DFT from (60 atoms): 32 s on 4 vCPUs (AMD EPYC).", "r²SCAN+U relaxation (60 atoms, 36 k-points, spin-polarised, 7 steps): 6.1 min on 16 vCPUs (Intel Xeon).", "r²SCAN+U single point (60 atoms, 64 k-points, spin-polarised): 6.8 min on 16 vCPUs (Intel Xeon).", "r²SCAN+U single point with band energies, 2 runs (60 atoms, 64 k-points, spin-polarised): 8.5 min (bands at 59 k-points) and 12 min (bands at 155 k-points) on 16 vCPUs (Intel Xeon).", "HSE06 single point with band energies (60 atoms, 12 k-points, bands at 4 k-points, spin-polarised): 6.0 min on 32 vCPUs (Intel Xeon).", "Together these used 14 vCPU-hours.", "Its runs, timed or not, include those on its pure end members."]}}